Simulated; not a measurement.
{"reaction": "Ni(allyl)(hfac) → Ni(hfac) + allyl", "what": "Loss of allyl from (allyl)(hexafluoroacetylacetonato)nickel as a radical, in the gas", "ligands": {"allyl": "allyl", "hfac": "hexafluoroacetylacetonato"}, "about": "Each species is calculated as one uncharged molecule in vacuum, in its lowest form found, whatever its form in a real solid, liquid or vapour. Molecules are chosen to fill series, and some have never been made.", "series": ["Loss of allyl from M(allyl)(hfac) as a radical, in the gas", "Loss of allyl from Ni(allyl)Z as a radical, in the gas"], "method": {"program": "Our DFT code, in Gaussian basis sets, with all electrons and scalar relativity (X2C).", "structures": "Shapes, conformers and spins were searched with the learned potential OrbMol-v2. The lowest few of each spin were then relaxed in PBE0-D3(BJ), which also gave the harmonic vibrations. That used x2c-TZVPPall on C and H, and the energies' basis on other atoms.", "energies": "Single points on those structures, each with a search for lower electronic states, in x2c-TZVPPall (quadruple zeta from K on) with added diffuse functions, and with no counterpoise correction. Open shells are unrestricted, and so is a singlet where that lowers it. Each species has the spin that is lowest in ωB97M-V, which is the main method. ωB97M(2) is a double hybrid. Its second-order term can fail badly for a partly filled d shell, above all in the first row.", "CCSD(T)": "On restricted Hartree–Fock orbitals, in x2c-TZVPPall, plus MP2's change on going to x2c-QZVPPall with added diffuse functions. Hf to Hg instead have cc-pwCVTZ-PP and cc-pwCVQZ-PP, with core potentials. The valence is correlated, with any shells just under it, and the rest is frozen. It isn't extrapolated to a complete basis. Where CCSD(T)'s reference wasn't Hartree–Fock's lowest determinant, both runs of MP2 kept that reference, by maximum overlap. ", "ωB97M-V in PySCF": "A repeat in a second code, PySCF, on the same structures, in def2-TZVPPD, which has core potentials beyond Kr and otherwise no relativity.", "thermal_terms": "An ideal gas at 1 bar, of rigid rotors with PBE0-D3(BJ)'s unscaled harmonic vibrations. The entropy of modes under about 100 cm⁻¹ is damped by Grimme's formula. Only one conformer counts, so entropies and free energies of floppy molecules are rough. All the methods share these terms, and the spin–orbit shift.", "charges_and_bond_orders": "Intrinsic charges and spin populations come from our DFT code's own form of intrinsic atomic orbitals, and bond orders are Wiberg–Mayer indices in similar orbitals.", "spin_orbit_coupling": "Only degenerate radicals' first-order lowering is counted, from their PBE0 orbitals, or for a free atom from our DFT code's built-in PBE atom."}, "check_against_measurements": "This reaction counts as unchecked, as the check had too few cases like it. On 30 measured transition metals' bond enthalpies (nearly all to F, Cl or methyl, and none of them to Zr or Hf), ωB97M-V is off by a mean of 18 kJ/mol (4.8%), and passes the marks that were set beforehand.", "check_of_the_search": "Of 139 random reactions that were searched again, with 2.5 times the effort and other random starts, 0 of 263 species and 2 of 32 saddles came out over 4 kJ/mol lower. The largest fall in a barrier was 41 kJ/mol (13%). The reaction enthalpies moved by a mean of 0.1 kJ/mol (0.04%). That leaves out 1 whose repeat hadn't ended.", "doubts": ["Some of these results are doubtful; see the notes after them."], "products_less_reactants": {"enthalpy_at_298_K_kJ_per_mol": {"ωB97M-V": 238.7, "PBE0-D3(BJ)": 232.1, "r²SCAN-D4": 276.9, "ωB97M(2)": 328.1, "CCSD(T)": 295.2, "ωB97M-V in PySCF": 224.6}, "agreement": "The 6 values agree on its sign. They span 104 kJ/mol, or 43% of ωB97M-V's.", "its_parts_kJ_per_mol": {"ωB97M-V electronic energy": 250.5, "spin–orbit shift": 0.0, "PBE0-D3(BJ) zero-point energy": -14.6, "heating to 298 K": 2.7}, "PBE0-D3(BJ)_entropy_at_298_K_J_per_mol_K": 194, "ωB97M-V_Gibbs_energy_at_1_bar_kJ_per_mol": {"298 K": 181, "500 K": 140, "700 K": 100}, "D3(BJ)_dispersion's_part_of_PBE0's_value_kJ_per_mol": 10.0}, "the_broken_bond_in_PBE0-D3(BJ)": {"ligand": "allyl", "binds": "by 3 of its 3 possible donor atoms", "distances_Å": {"Ni–C": [1.963, 1.976, 1.977]}, "sum_of_those_bonds'_orders": 1.32, "ligand's_intrinsic_charge_e": -0.21, "ligand's_Bader_charge_e": -0.09, "electronic_energy_to_part_the_unrelaxed_fragments_kJ_per_mol": 296, "their_relaxation_afterwards_kJ_per_mol": {"the rest": -10, "the ligand": -41}}, "ceilings_on_the_rate": {"method": "A rough ceiling, as no path was searched: the equilibrium constant, times the rate at which the two products would rejoin if every collision of hard spheres 5 Å across did so, and at most kT/h. A barrier to rejoining, a change of spin or the need to line up makes the real rate lower, perhaps by powers of ten. It's the forward rate alone, in the high-pressure limit, so a small molecule at a reactor's pressure can be far slower, and a surface far faster. The rates aren't checked against measurements, and an error of 10 kJ/mol changes one 8-fold at 300 °C. The methods share their entropies, whose error can be tenfold too, and isn't in the spread.", "200 °C": {"log10_of_the_rate_per_s": {"ωB97M-V": -6.3, "PBE0-D3(BJ)": -5.5, "r²SCAN-D4": -10.5, "ωB97M(2)": -16.1, "CCSD(T)": -12.5}, "spread_across_methods_in_powers_of_ten": 10.6, "in_ωB97M-V": {"set_by": "the products' parting", "ΔH_kJ_per_mol": 238, "log10_of_the_prefactor_of_exp(−ΔH/RT)_per_s": 20.0}}, "300 °C": {"log10_of_the_rate_per_s": {"ωB97M-V": -1.7, "PBE0-D3(BJ)": -1.1, "r²SCAN-D4": -5.1, "ωB97M(2)": -9.8, "CCSD(T)": -6.8}, "spread_across_methods_in_powers_of_ten": 8.8, "in_ωB97M-V": {"set_by": "the products' parting", "ΔH_kJ_per_mol": 237, "log10_of_the_prefactor_of_exp(−ΔH/RT)_per_s": 19.9}}, "400 °C": {"log10_of_the_rate_per_s": {"ωB97M-V": 1.6, "PBE0-D3(BJ)": 2.1, "r²SCAN-D4": -1.4, "ωB97M(2)": -5.4, "CCSD(T)": -2.8}, "spread_across_methods_in_powers_of_ten": 7.5, "in_ωB97M-V": {"set_by": "the products' parting", "ΔH_kJ_per_mol": 236, "log10_of_the_prefactor_of_exp(−ΔH/RT)_per_s": 19.9}}}, "species": [{"species": "Ni(allyl)(hfac)", "name": "(allyl)(hexafluoroacetylacetonato)nickel", "formula": "C8H6F6NiO2", "spin": "singlet", "spins_tried": ["singlet", "triplet"], "starts_relaxed": {"by the learned potential": 66, "by DFT, until clearly higher": 5}, "in_PBE0-D3(BJ)": {"bonds_to_the_centre": [{"ligand": "allyl", "count": 1, "binds": "by 3 of its 3 possible donor atoms", "distances_Å": {"Ni–C": [1.963, 1.976, 1.977]}, "sum_of_those_bonds'_orders": 1.32, "ligand's_intrinsic_charge_e": -0.21}, {"ligand": "hfac", "count": 1, "binds": "by 2 of its 2 possible donor atoms", "distances_Å": {"Ni–O": [1.874, 1.874]}, "sum_of_those_bonds'_orders": 0.59, "ligand's_intrinsic_charge_e": -0.66}], "angles_degrees": {"O–Ni–O": [95], "O–Ni–allyl": [132]}, "centre's_charge_e": {"intrinsic": 0.87, "Bader": 0.81}, "dipole_moment_D": 2.65, "highest_filled_level_eV": -7.26, "orbital_gap_eV": 4.75, "zero_point_energy_kJ_per_mol": 365.8, "entropy_at_298_K_J_per_mol_K": 538, "strongest_harmonic_infrared_bands_[cm⁻¹,km/mol]": [[1197, 494], [1238, 490], [1280, 484], [1541, 207], [1686, 288]], "atoms_Å": "Ni 0.000 0.000 0.000; C -1.422 0.810 1.108; C -1.800 -0.452 0.640; C -0.920 -1.514 0.878; H -0.910 0.910 2.062; H -1.926 1.698 0.749; H -2.555 -0.538 -0.137; H -0.374 -1.572 1.817; H -1.033 -2.446 0.340; F 3.711 -2.414 -1.010; C 3.210 -1.695 -2.015; F 2.531 -2.519 -2.813; F 4.232 -1.198 -2.713; C 2.282 -0.600 -1.471; O 1.312 -1.056 -0.822; C 2.586 0.732 -1.729; C 1.774 1.747 -1.237; C 2.149 3.207 -1.528; F 3.258 3.314 -2.261; F 1.162 3.813 -2.190; F 2.347 3.867 -0.387; O 0.729 1.635 -0.554; H 3.460 0.978 -2.306"}}, {"species": "Ni(hfac)", "name": "(hexafluoroacetylacetonato)nickel", "formula": "C5HF6NiO2", "spin": "doublet", "⟨S²⟩_in_ωB97M-V": 0.764, "spins_tried": ["doublet", "quartet"], "starts_relaxed": {"by the learned potential": 30, "by DFT, until clearly higher": 4}, "in_PBE0-D3(BJ)": {"bonds_to_the_centre": [{"ligand": "hfac", "count": 1, "binds": "by 2 of its 2 possible donor atoms", "distances_Å": {"Ni–O": [1.849, 1.849]}, "sum_of_those_bonds'_orders": 0.72, "ligand's_intrinsic_charge_e": -0.73}], "angles_degrees": {"O–Ni–O": [107]}, "centre's_charge_e": {"intrinsic": 0.73, "Bader": 0.77}, "centre's_intrinsic_spin_population": 0.93, "dipole_moment_D": 2.71, "highest_filled_level_eV": -6.57, "orbital_gap_eV": 3.92, "zero_point_energy_kJ_per_mol": 177.4, "entropy_at_298_K_J_per_mol_K": 475, "strongest_harmonic_infrared_bands_[cm⁻¹,km/mol]": [[1194, 512], [1223, 227], [1236, 423], [1286, 420], [1524, 306]], "atoms_Å": "Ni 0.000 0.000 0.000; F -3.321 2.821 1.140; C -2.804 2.061 2.105; F -3.672 1.083 2.369; F -2.691 2.813 3.201; C -1.463 1.468 1.649; O -1.572 0.754 0.616; C -0.317 1.764 2.388; C 0.966 1.300 2.096; C 2.124 1.719 3.012; F 3.044 2.385 2.311; F 1.731 2.502 4.017; F 2.708 0.642 3.536; O 1.337 0.553 1.151; H -0.431 2.400 3.250"}}, {"species": "allyl", "name": "allyl radical", "formula": "C3H5", "smiles": "[CH2]C=C", "spin": "doublet", "⟨S²⟩_in_ωB97M-V": 0.783}], "notes_on_the_results": {"doubts": ["ωB97M-V's reaction energy is 57 kJ/mol below CCSD(T)'s 307 (both electronic), so the main value is unsure.", "The reaction energy by ωB97M(2) lies 51 kJ/mol outside the range of ωB97M-V, PBE0-D3(BJ) and r²SCAN-D4. Either side may be wrong, as where one determinant describes a species badly.", "Our DFT code warned of Ni(allyl)(hfac) in CCSD(T) (large singles), so that method's value is less sure.", "Our DFT code warned of allyl in CCSD(T) (reference not lowest), so that method's value is less sure."]}, "run_times": ["search over shapes, conformers and spins, with the learned potential OrbMol-v2, 3 runs (8 to 23 atoms): 24 to 313 s each on 4 vCPUs (AMD EPYC, Intel Xeon).", "PBE0-D3(BJ) relaxations and vibrations, in our DFT code (23 atoms): 1,330 s on 16 vCPUs (AMD EPYC).", "single points in four functionals, with PBE0's charges and bond orders, in our DFT code (23 atoms): 714 s on 16 vCPUs (AMD EPYC).", "PBE0-D3(BJ) relaxations and vibrations, in our DFT code (15 atoms): 1,711 s on 8 vCPUs (AMD EPYC).", "single points in four functionals, with PBE0's charges and bond orders, in our DFT code (15 atoms): 559 s on 8 vCPUs (AMD EPYC).", "PBE0-D3(BJ) relaxations and vibrations, in our DFT code (8 atoms): 36 s on 4 vCPUs (AMD EPYC).", "single points in four functionals, with PBE0's charges and bond orders, in our DFT code (8 atoms): 14 s on 4 vCPUs (AMD EPYC).", "CCSD(T) in a triple-zeta basis, and MP2 in a quadruple-zeta one, in our DFT code (23 atoms): 82 s on one H200.", "CCSD(T) in a triple-zeta basis, and MP2 in a quadruple-zeta one, in our DFT code (15 atoms): 205 s on one H100.", "CCSD(T) in a triple-zeta basis, and MP2 in a quadruple-zeta one, in our DFT code, 2 runs (8 atoms): 27 to 34 s each on 8 vCPUs (AMD EPYC).", "PBE0-D3(BJ) single points of the two unrelaxed fragments, in our DFT code (15 atoms): 56 s on 8 vCPUs (AMD EPYC)."]}